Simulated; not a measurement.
{"formula": "Ni2RhPtGe2", "space_group": "P4mm", "property": "relaxed structure and formation energy", "method": {"name": "r²SCAN", "program": "our DFT code", "known_error": "On alloys and other crystals with few anions or none in our tests, it missed measured formation enthalpies by 0.05 eV per atom and volumes by 1.5% on average. Its competing phases and elements may have used one too. Put on one zero, their energies agreed within 0.13 meV per atom in nine of ten, but about one magnetic run in fifty ended in another state."}, "notes": ["A learned potential took the relaxation's first steps, and DFT finished it. No distortion of lower symmetry was looked for, except any that an order of spins or orbitals brings, so the crystal may be unstable against one.", "The values with spin–orbit coupling rest on a further run, with no atom moved. All the others leave it out. In our tests on six compounds, our DFT code and VASP differed by 0.01 eV per atom on average in the coupling's effect on the formation energy.", "The hull is built from a list of measured and predicted phases of these elements, in the same method. Most of those were relaxed by a learned potential and then loosely by DFT, which in a few left the potential's cell as it was.", "In our tests the cohesive energies of 22 transition metals missed by 0.4 eV per atom on average, and a compound carries its elements' errors in proportion.", "The states at the Fermi level are averaged over about 0.1 eV.", "A label such as Ge1 counts that element's sites, in the structure's order.", "Our list of phases has no other structure of this formula, so none was compared."], "values": {"formation_energy_eV_per_atom": -0.408, "energy_above_hull_meV_per_atom": 0, "cohesive_energy_eV_per_atom": 5.11, "band_gap_eV": 0.0, "states_at_fermi_level_per_eV_per_atom": 0.4, "unenhanced_sommerfeld_coefficient_mJ_per_K2_per_mol_of_atoms": 0.94, "density_g_per_cm3": 11.72, "volume_Å3_per_atom": 13.24, "magnetic_order": "none", "formation_energy_with_spin_orbit_eV_per_atom": -0.394, "band_gap_with_spin_orbit_eV": 0.0, "states_at_fermi_level_with_spin_orbit_per_eV_per_atom": 0.41, "dimensions_of_bonding": 3, "is_polar": true, "nearest_neighbours_Å": {"Ni–Ge": 2.37, "Rh–Ge": 2.42, "Pt–Ge": 2.44}, "neighbours": {"Ni": "4 Ge at 2.37 Å, 4 Ni at 2.53 Å, 2 Pt at 2.84 Å and 2 Rh at 2.85 Å [cuboctahedron]", "Rh": "5 Ge (1 at 2.42 and 4 at 2.62 Å), 4 Ni at 2.85 Å and 4 Pt at 3.09 Å", "Pt": "5 Ge (1 at 2.44 and 4 at 2.61 Å), 4 Ni at 2.84 Å and 4 Rh at 3.09 Å", "Ge1": "4 Ni at 2.37 Å, 1 Rh at 2.42 Å and 4 Pt at 2.61 Å", "Ge2": "4 Ni at 2.37 Å, 1 Pt at 2.44 Å and 4 Rh at 2.62 Å"}, "shortest_distances_of_other_pairs_Å": {"Rh–Rh": 3.58, "Pt–Pt": 3.58, "Ge–Ge": 3.58}, "lowest_mixture_of_other_formulas": [{"formula": "Ni3Ge", "space_group": "Pm-3m", "share_of_atoms": 0.444, "formation_energy_eV_per_atom": -0.244, "structure_is_from": "the Materials Project"}, {"formula": "RhPtGe", "space_group": "F-43m", "share_of_atoms": 0.333, "formation_energy_eV_per_atom": -0.507, "structure_is_from": "OQMD"}, {"formula": "RhPtGe2", "space_group": "P2_1/m", "share_of_atoms": 0.222, "formation_energy_eV_per_atom": -0.569, "structure_is_from": "OQMD"}], "energy_above_that_mixture_meV_per_atom": -4}, "structure": {"cell": {"a": 3.583, "c": 6.188}, "sites": [["Ni", "2c", 0.5, 0, 0], ["Rh", "1a", 0, 0, 0.3577], ["Pt", "1b", 0.5, 0.5, 0.6439], ["Ge", "1a", 0, 0, 0.748], ["Ge", "1b", 0.5, 0.5, 0.2497]], "relaxed_in": "r²SCAN", "before_relaxation": {"source": "a calculated one from the Open Quantum Materials Database", "space_group": "P4mm", "cell": {"a": 3.61, "c": 6.283}, "sites": [["Ni", "2c", 0.5, 0, 0], ["Rh", "1a", 0, 0, 0.3579], ["Pt", "1b", 0.5, 0.5, 0.6434], ["Ge", "1a", 0, 0, 0.7472], ["Ge", "1b", 0.5, 0.5, 0.2506]]}}, "notes_on_the_results": {"notes": ["The formation energy is relative to ferromagnetic fcc Ni, fcc Rh, fcc Pt and diamond Ge.", "The relaxed crystal is itself among the listed phases, one from OQMD.", "No lower state came from starting with parallel or opposed spins."]}, "run_times": {"relaxation_and_ground_state": ["The learned potential PET-OMat, first guess at the structure, which DFT may not use (6 atoms): 7 s on 4 vCPUs (Intel Xeon).", "Our DFT code, r²SCAN single point, 13 runs: from 8 s (6 atoms, 392 k-points, light settings) to 45 s (12 atoms, 192 k-points, spin-polarised, light settings) on 4 vCPUs (AMD EPYC), summing to 4.4 min.", "Our DFT code, r²SCAN relaxation (6 atoms, 486 k-points, 6 steps): 19 s on 4 vCPUs (AMD EPYC).", "Our DFT code, r²SCAN single point with band energies (6 atoms, 576 k-points, bands at 260 k-points): 36 s on 4 vCPUs (AMD EPYC).", "Our DFT code, r²SCAN single point with density of states (6 atoms, 216 k-points, 1,728-point k-mesh for the density of states): 16 s on 4 vCPUs (AMD EPYC).", "Our DFT code, r²SCAN+SOC single point with density of states (6 atoms, 216 k-points, 1,728-point k-mesh for the density of states): 17 s on 16 vCPUs (AMD EPYC).", "Together these used 27 vCPU-minutes."]}}